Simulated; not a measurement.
{"formula": "CuGaSn", "space_group": "R-3m", "property": "electric field gradients and quadrupole couplings", "method": {"name": "r²SCAN", "program": "dft", "known_error": "In our tests on 74 crystals, 83 quadrupole couplings of various elements lay typically 10% from the measured ones, and within 25% four times in five, though small ones can be far off."}, "notes": ["The gradients are for atoms at rest. Vzz is the tensor's principal value of largest size. A coupling is the size of eQVzz/h, for the isotope's tabulated quadrupole moment Q (Stone, IAEA, INDC(NDS)-0833, 2021).", "Spin–orbit coupling is left out, which can move the gradients at and beside Sn. In our tests it moved some heavy elements' by next to nothing, and Bi's in Bi₂Se₃ by over half.", "The remaining notes are on the crystal's structure and ground state.", "r²SCAN puts grey tin, the reference for Sn, about 0.1 eV per atom too far below white tin, the metal (against the real difference in Mehl et al., arXiv:2010.07168). So a metal's formation energy can be about 0.1 eV too high for each Sn atom, as our fit to measured intermetallics also finds, with a wide scatter. That changes its energy above the hull only where elemental Sn is a competing phase."], "caution": "Some of these results are doubtful; see the notes after them.", "values": {"sites": {"Cu": {"Vzz_1e21_V_per_m2": 0.25, "asymmetry": 0.0, "Vzz_axis": "along c (towards a neighbouring Ga)", "isotope": "63Cu", "quadrupole_coupling_size_MHz": 1.31, "highest_NQR_line_MHz": 0.656}, "Ga": {"Vzz_1e21_V_per_m2": -1.9, "asymmetry": 0.0, "isotope": "69Ga", "quadrupole_coupling_size_MHz": 7.87, "highest_NQR_line_MHz": 3.93}, "Sn": {"Vzz_1e21_V_per_m2": 6.46, "asymmetry": 0.0}}}, "structure": {"cell": {"a": 4.313, "c": 21.191}, "sites": [["Cu", "6c", 0, 0, 0.2453], ["Ga", "6c", 0, 0, 0.1289], ["Sn", "6c", 0, 0, 0.3798]], "relaxed_in": "r²SCAN", "starting_structure": "a calculated one from the Alexandria database"}, "ground_state": {"method": "r²SCAN", "program": "dft", "energy_above_hull_meV_per_atom": 88, "magnetic_order": "none"}, "notes_on_the_results": {"notes": ["At Cu, a coarser mesh of k-points changes the gradient by 5%.", "By Löwdin's projections, Cu's d orbitals hold 9.69 electrons, and dxy + dx²−y² − (dxz + dyz)/2 − dz² is 0.00, with z along the axis of Vzz. These counts move charge from anions to cations, so they compare only between sites with like neighbours, and to about 0.03 electron. A positive imbalance makes Vzz more positive, but uneven p orbitals, which aren't counted, often outweigh it.", "At Ga and Sn, a coarser mesh of k-points may change the gradient by up to a quarter, or by 0.04 × 10²¹ V/m² where it is small."]}, "run_times": {"this_property": ["r²SCAN single point with electric field gradients (6 atoms, 4,000 k-points): 7 s on 16 vCPUs (AMD EPYC).", "r²SCAN single point with electric field gradients (6 atoms, 1,728 k-points): 27 s on 4 vCPUs (Intel Xeon).", "r²SCAN single point (6 atoms, 864 k-points): 37 s on 4 vCPUs (Intel Xeon).", "Together these used 6.1 vCPU-minutes."]}}